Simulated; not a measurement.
{"formula": "Ba4BiPBr2", "space_group": "P2/m", "property": "refractive index and optical absorption", "method": {"name": "r²SCAN+rVV10 by independent particles, moved to HSE06's gap, without excitons, local fields, phonons or spin–orbit coupling", "program": "dft", "known_error": "In our tests on 54 crystals with direct gaps over 1.2 eV, it missed the refractive index measured below the gap by 3% on average, while Abbe numbers were about a quarter too high, and absorption near the edge was often only half the measured."}, "notes": ["If p, d or f levels of Bi form a band edge, spin–orbit coupling mixes them, which can brighten a weak or forbidden transition, though not one that parity forbids, and can shrink the spread between polarisations.", "The onsets share the error of HSE06's gap. In our tests on 56 compounds of Tl, Pb or Bi, HSE06 without spin–orbit coupling missed the measured gap by 0.5 eV on average, and was usually too wide.", "The remaining notes are on the crystal's structure and ground state.", "The ground state's two gaps alone don't show whether spin–orbit coupling has inverted the bands.", "Without spin–orbit coupling, the gap in r²SCAN+rVV10 of a compound of Pb, Bi or Po can be far wider than the real one, as it is in PbTe and Bi₂Te₃.", "With spin–orbit coupling a gap in r²SCAN+rVV10 is usually too narrow, unless the bands are inverted, so it needn't be nearer the real one than the gap without."], "caution": "Some of these results are doubtful; see the notes after them.", "structure": {"cell": {"a": 8.249, "b": 4.857, "c": 8.448, "beta": 110.02}, "sites": [["Ba", "2m", 0.223, 0, 0.7282], ["Ba", "2n", 0.2291, 0.5, 0.2596], ["Bi", "1a", 0, 0, 0], ["P", "1f", 0, 0.5, 0.5], ["Br", "1e", 0.5, 0.5, 0], ["Br", "1g", 0.5, 0, 0.5]], "relaxed_in": "r²SCAN+rVV10", "starting_structure": "a calculated one from the Alexandria database"}, "values": {"refractive_index_at_long_wavelengths": 2.49, "electronic_permittivity": 6.19, "refractive_index_at_589_nm": 2.78, "refractive_index_at_589_nm_by_polarisation": {"along b": 2.61, "at 5° from a": 2.81, "nearly perpendicular to the ab plane": 2.92}, "birefringence_at_long_wavelengths": 0.062, "birefringence_at_589_nm": 0.303, "abbe_number": null, "onset_of_direct_absorption_at_1_per_μm_eV": 1.32, "onset_above_band_gap_eV": 0.11, "onset_of_direct_absorption_at_10_per_μm_eV": 2.09, "direct_absorption_at_589_nm_per_μm": 10, "efficiency_of_an_ideal_solar_cell_0.5_μm_thick_by_direct_absorption_percent": 29.3}, "ground_state": {"method": "r²SCAN+rVV10", "program": "dft", "energy_above_hull_meV_per_atom": 47, "magnetic_order": "none"}, "notes_on_the_results": {"notes": ["Every transition is moved up by 0.34 eV, which makes the least direct gap 1.22 eV, as in HSE06. That is also its band gap.", "The transition across r²SCAN+rVV10's least direct gap, at Γ, is weak: its Kane energy 2|p|²/m is 0.39 eV, as a mean over polarisations. The first transition at that point whose mean Kane energy is 1 eV or more lies 0.97 eV higher.", "Some polarisation reaches 1 per μm at 1.23 eV, and at 1.65 eV all of them do, a spread of 0.42 eV. The first polarisation lies along b and the last along a, 90° apart.", "Up to 8 eV, the mean ε₂, smoothed by 0.1 eV, has peaks of 5.5 at 3.7 eV, 5.5 at 4.4 eV and 5.9 at 6.2 eV.", "Light of 589 nm lies above the direct gap, so the index there is the real part of a complex one, which we haven't tested and which can change fast with the wavelength. The mean index doesn't rise from 656 nm to 486, where it is 2.83 and 2.73, so it has no Abbe number.", "Sunlight (AM1.5G) offers 39.1 mA/cm² above the band gap of 1.22 eV, of which a film 500 nm thick on a mirror, with no reflection at its front, absorbs 34.6. With only the radiative loss of a perfect absorber with that gap, a film's efficiency would be 29.3%.", "Spin–orbit coupling, which is left out, narrows the least direct gap by 0.31 eV, and may move the onsets by as much. A solar cell's efficiency could be far from this one."]}, "run_times": {"this_property": ["HSE06 single point with band energies (8 atoms, 54 k-points, bands at 6 k-points): 34 s on 16 vCPUs (Intel Xeon).", "r²SCAN+rVV10 single point with independent-particle optics (8 atoms, 120 k-points, 60-point k-mesh for the optics, 111 bands, k·p interpolation between the k-points): 89 s on 4 vCPUs (Intel Xeon).", "r²SCAN+rVV10 single point with independent-particle optics (8 atoms, 120 k-points, 1 k-point for the optics, 35 empty bands): 39 s on 4 vCPUs (Intel Xeon).", "Together these used 18 vCPU-minutes."]}}